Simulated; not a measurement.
{"formula": "SrCo2Sb2", "space_group": "I4/mmm", "property": "Bader charges", "method": {"name": "r²SCAN, with Bader's analysis of the density", "program": "our DFT code", "known_error": "In our tests on over 100 crystals, our DFT code's and VASP's mean charges of an element differed by 0.01 e in the median, and by about 0.3 e at most, in perchlorates, where our DFT code's match a calculation with all the electrons."}, "notes": ["A Bader charge is not an oxidation state: in a salt it's usually smaller, and in an alloy it also counts how the atoms share the space.", "Our own script averages the atoms' charges, and gives any maximum of the density on a bond between two like atoms of a non-metal or metalloid to those atoms.", "Electrons between the atoms, as in an electride, count as an atom's unless the density has a maximum there.", "The values leave out spin–orbit coupling.", "The remaining notes are on the crystal's structure and ground state.", "r²SCAN puts the magnetic metals Cr, Fe and Co too low in energy beside many of their compounds, so one that has been made can seem unstable, most of all where that element is among its competing phases.", "r²SCAN can give a metal moments that are too large, or that the real one lacks, and can choose the wrong order."], "values": {"mean_charges_e": {"Sr": 1.4, "Co": -0.19, "Sb": -0.51}, "mean_basin_volumes_Å3": {"Sr": 19.0, "Co": 15.6, "Sb": 27.8}}, "structure": {"cell": {"a": 4.384, "c": 11.01}, "sites": [["Sr", "2a", 0, 0, 0], ["Co", "4d", 0, 0.5, 0.25], ["Sb", "4e", 0, 0, 0.3583]], "relaxed_in": "r²SCAN", "starting_structure": "a calculated one from the Alexandria database"}, "ground_state": {"method": "r²SCAN", "program": "our DFT code", "energy_above_hull_meV_per_atom": 159, "magnetic_order": "ferromagnetic"}, "run_times": {"this_property": ["Our DFT code, r²SCAN single point with Bader charges (5 atoms, 864 k-points, spin-polarised): 31 s on 4 vCPUs (AMD EPYC)."]}}